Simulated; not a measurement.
{"formula": "Rb2AuCl", "space_group": "Cmcm", "property": "refractive index and optical absorption", "method": {"name": "r²SCAN+rVV10 by independent particles, moved to HSE06's gap, without excitons, local fields, phonons or spin–orbit coupling", "program": "dft", "known_error": "In our tests on 54 crystals with direct gaps over 1.2 eV, it missed the refractive index measured below the gap by 3% on average, while Abbe numbers were about a quarter too high, and absorption near the edge was often only half the measured."}, "notes": ["If p, d or f levels of Au form a band edge, spin–orbit coupling mixes them, which can brighten a weak or forbidden transition, though not one that parity forbids, and can shrink the spread between polarisations.", "Coordinates of k are in the reciprocal axes of the conventional cell."], "caution": "The crystal's structure or ground state is in some doubt; see the notes after the results.", "structure": {"cell": {"a": 4.68, "b": 25.673, "c": 4.7}, "sites": [["Rb", "4c", 0, 0.0663, 0.25], ["Rb", "4c", 0, 0.3168, 0.25], ["Au", "4c", 0, 0.4661, 0.25], ["Cl", "4c", 0, 0.1903, 0.25]], "relaxed_in": "r²SCAN+rVV10", "starting_structure": "a calculated one from the Alexandria database"}, "values": {"refractive_index_at_long_wavelengths": 2.2, "electronic_permittivity": 4.89, "refractive_index_at_589_nm": 2.44, "refractive_index_at_589_nm_by_polarisation": {"along a": 2.27, "along b": 2.47, "along c": 2.59}, "birefringence_at_long_wavelengths": 0.529, "birefringence_at_589_nm": 0.317, "abbe_number": null, "onset_of_direct_absorption_at_1_per_μm_eV": 1.64, "onset_above_band_gap_eV": 0.99, "onset_of_direct_absorption_at_10_per_μm_eV": 1.97, "direct_absorption_at_589_nm_per_μm": 10, "efficiency_of_an_ideal_solar_cell_0.5_μm_thick_by_direct_absorption_percent": 8.7}, "ground_state": {"method": "r²SCAN+rVV10", "program": "dft", "energy_above_hull_meV_per_atom": 17, "magnetic_order": "none"}, "notes_on_the_results": {"notes": ["Every transition is moved up by 0.04 eV, which makes the least direct gap 0.66 eV, as in HSE06. That is also its band gap.", "The transition across r²SCAN+rVV10's least direct gap, at the zone-boundary point k = (0.5, 0.5, 0), is forbidden or nearly so: its Kane energy 2|p|²/m is under 0.01 eV. The first transition at that point whose mean Kane energy is 1 eV or more lies 1.64 eV higher.", "Direct absorption that is under 1 per μm, but can still matter in a thick piece, begins at the least direct gap of 0.66 eV.", "Some polarisation reaches 1 per μm at 1.63 eV, and at 2.25 eV all of them do, a spread of 0.63 eV. By axis, it is first reached at 2.25 eV along a, 2.15 eV along b and 1.63 eV along c.", "Up to 8 eV, the mean ε₂, smoothed by 0.1 eV, has peaks of 3.0 at 1.9 eV and 7.3 at 3.2 eV.", "Light of 589 nm lies above the direct gap, so the index there is the real part of a complex one, which we haven't tested and which can change fast with the wavelength. The mean index doesn't rise from 656 nm to 486, where it is 2.52 and 2.45, so it has no Abbe number.", "The mean indices, the absorption, its onsets and the efficiency are from n and k averaged over the three principal polarisations, whose permittivities are the eigenvalues of the complex tensor. The electronic permittivity is the mean of those eigenvalues in the static limit, and so needn't be the mean index squared. At 589 nm the three polarisations have indices of 2.27, 2.47 and 2.59, and coefficients 4πk/λ of 0.43, 0.92 and 30 per μm. Where the polarisations differ much, a real film or powder can be far from their mean, depending on its grains' size and orientation.", "Sunlight (AM1.5G) offers 61.1 mA/cm² above the band gap of 0.66 eV, of which a film 500 nm thick on a mirror, with no reflection at its front, absorbs 26.3. With only the radiative loss of a perfect absorber with that gap, a film's efficiency would be 8.7%.", "The onsets share the error of HSE06's gap. In our tests on 27 semiconductors to which it gave under 1 eV, HSE06 missed the measured gap by 0.2 eV on average.", "The remaining notes are on the crystal's structure and ground state.", "In our tests on compounds of Rh, Ir, Pd, Pt or Au with oxygen or a halogen, so narrow a gap in r²SCAN+rVV10 was typically 45 to 65% narrower than HSE06's, which may itself be too wide."]}, "run_times": {"this_property": ["HSE06 single point with band energies (8 atoms, 72 k-points, bands at 1 k-point): 14 s on 16 vCPUs (AMD EPYC).", "r²SCAN+rVV10 single point with independent-particle optics (8 atoms, 120 k-points, 60-point k-mesh for the optics, 93 bands, k·p interpolation between the k-points): 59 s on 4 vCPUs (Intel Xeon).", "r²SCAN+rVV10 single point with independent-particle optics (8 atoms, 120 k-points, 1 k-point for the optics, 14 empty bands): 42 s on 4 vCPUs (Intel Xeon).", "Together these used 10 vCPU-minutes."]}}